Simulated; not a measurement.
{"formula": "La4SbAs2S", "space_group": "Imma", "property": "optical response and colour of a metal", "method": {"name": "r²SCAN+rVV10", "program": "dft", "known_error": "In our tests on 21 metals, its reflectance near 633 nm missed the measured one by 4 percentage points in the median, but by 19 to 28 in copper, TiN and AuAl₂, and in an earlier test by 38 in VN."}, "notes": ["The spectrum is that of independent particles, without local fields or spin–orbit coupling. The free electrons' damping isn't calculated, but taken as 0.1 eV. The transitions between bands are smeared by 0.1 eV, and their lifetimes, which would smooth peaks and dips, are left out.", "A reflectance is a flat surface's at normal incidence, and the colour is that of its mirror reflection in daylight. They and ε are means over polarisations. The film is free-standing and has that mean ε, and the sunlight is AM1.5G. The sphere is far smaller than the wavelength, and a value for a range is a mean over photon energy.", "r²SCAN+rVV10 misplaces the f levels of La, so the transitions from or to them are unreliable.", "The lowest plasmon is taken as the first energy at which ε₁ rises through zero with an ε₂ under 2, or under 5 if that zero is sharp. The strongest peak of energy loss can lie far higher."], "structure": {"cell": {"a": 8.751, "b": 8.791, "c": 12.388}, "sites": [["La", "8h", 0, 0.0101, 0.7498], ["La", "8i", 0.2488, 0.25, 0.9949], ["Sb", "4c", 0.25, 0.25, 0.25], ["As", "4a", 0, 0, 0], ["As", "4d", 0.25, 0.25, 0.75], ["S", "4b", 0, 0, 0.5]], "relaxed_in": "r²SCAN+rVV10", "starting_structure": "a calculated one from the Alexandria database"}, "values": {"unscreened_plasma_energy_of_free_electrons_eV": 3.2, "polarisation_of_plasmon_and_onset": "none, as they are those of the mean ε", "lowest_plasmon_eV": 0.98, "interband_onset_eV": null, "width_of_clear_window_above_plasmon_eV": 0.27, "reflectance_percent": {"450 nm": 32, "550 nm": 31, "633 nm": 32, "650 nm": 32}, "permittivity_at_633_nm": {"ε1": 9.0, "ε2": 6.9}, "interband_ε2": {"0.5 eV": 1.4, "0.75 eV": 0.64, "1 eV": 0.52, "1.25 eV": 0.99, "1.5 eV": 2.9, "2 eV": 6.9, "3 eV": 7.7, "5 eV": 7.6}, "colour_CIELAB": {"L*": 63, "a*": 1, "b*": -1, "C*": 1}, "sunlight_absorbed_by_an_opaque_piece_percent": 67, "daylight_through_a_10_nm_film_percent": 48, "width_of_hyperbolic_range_eV": 0.0, "absorption_of_a_small_sphere_in_water_um2_per_um3": {"400 to 700 nm": 10, "700 to 1350 nm": 4.9}, "mean_interband_ε2_from_800_to_2500_nm": 1.1}, "ground_state": {"method": "r²SCAN+rVV10", "program": "dft", "energy_above_hull_meV_per_atom": 34, "magnetic_order": "none"}, "notes_on_the_results": {"notes": ["With the transitions between bands, the lowest plasmon lies at 0.98 eV, where the mean ε₁ rises through zero and ε₂, with the free electrons' part, is 1.6. By axis, the lowest plasmons are: 0.98 eV along a, 0.97 eV along b and 0.99 eV along c.", "Up to 8 eV, the mean ε₂ of the transitions between bands has local peaks of 9.7 at 3.9 eV and 8.9 at 6.3 eV. It is already over 1 at 0.3 eV, the lowest energy that is looked at, so no onset is given. But it falls under 1 higher up. Counting only energies below 5 eV, it stays there longest from 0.57 eV, and that stretch ends at 1.25 eV. It stays under 1 from the plasmon up to 1.25 eV, which is a clear window of 0.27 eV.", "At 633 nm, depending on the polarisation, it reflects 30% along a, 33% along b and 32% along c, a contrast of 3 points.", "Between 0.5 and 5 eV, a small sphere of it in water absorbs with its most prominent peak at 0.87 eV, where its cross-section for each volume is 44 μm² per μm³ and ε is −3.4 + 2.1i for the polarisation that absorbs most. The sphere's plasmon needs ε₁ near −3.5 and a small ε₂.", "From 6.20 eV to 6.33 eV, ε₁ is negative for one polarisation and positive for another. But to count as hyperbolic it has to be larger in size than ε₂ in both, and no such range is 0.05 eV wide. Within that stretch it comes nearest at 6.29 eV, where ε is 0.31 + 8.7i along a, −0.33 + 9.8i along b and −0.25 + 8.2i along c."]}, "run_times": {"this_property": ["r²SCAN+rVV10 single point with independent-particle optics (16 atoms, 5×5×5 k-mesh, 322 bands, k·p interpolation between the k-points): 1.9 min on 16 vCPUs (AMD EPYC)."]}}